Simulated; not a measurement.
{"formula": "Rb2PbCeSe4", "space_group": "P2/m", "property": "spin–orbit splittings at the band edges", "method": {"name": "r²SCAN with spin–orbit coupling", "program": "dft", "known_error": "In our tests on 11 semiconductors with no atom heavier than tellurium, r²SCAN's split-off energies were typically 5% under the measured ones (in Carrier and Wei, arXiv:cond-mat/0403409), while its gaps are usually too narrow, and its spin splittings have had only one test against measurement (Sakano et al., arXiv:1205.3005)."}, "notes": ["The bands, and so the gap, were made self-consistent with spin–orbit coupling, with no atom moved.", "The crystal has an inversion, which with time reversal keeps every level twofold, so no band's spins are split.", "Coordinates of k are in the reciprocal axes of the conventional cell.", "The remaining notes are on the crystal's structure and ground state.", "r²SCAN leaves the 4f electron of trivalent Ce at the Fermi level, which can make an insulator a metal. A partly filled 4f shell has several states in r²SCAN, and a calculation can end in one that is up to 0.1 eV per atom above the lowest.", "Without spin–orbit coupling, the gap in r²SCAN+rVV10 of a compound of Pb, Bi or Po can be far wider than the real one, as it is in PbTe and Bi₂Te₃.", "With spin–orbit coupling a gap in r²SCAN+rVV10 is usually too narrow, so it needn't be nearer the real one than the gap without."], "caution": "The crystal's structure or ground state is in some doubt; see the notes after the results.", "structure": {"cell": {"a": 7.585, "b": 4.357, "c": 8.196, "beta": 107.46}, "sites": [["Rb", "1a", 0, 0, 0], ["Rb", "1e", 0.5, 0.5, 0], ["Pb", "1f", 0, 0.5, 0.5], ["Ce", "1g", 0.5, 0, 0.5], ["Se", "2m", 0.2569, 0, 0.703], ["Se", "2n", 0.2826, 0.5, 0.3013]], "relaxed_in": "r²SCAN+rVV10", "starting_structure": "a calculated one from the Alexandria database"}, "values": {"r²SCAN_gap_without_the_coupling_eV": 0.56, "r²SCAN_gap_with_the_coupling_eV": 0.41, "valence_top_at": "zone-boundary point k = (0.5, 0, 0)", "conduction_bottom_at": "zone-boundary point k = (0.5, 0.5, 0)", "valence_spin_splitting_meV": 0, "valence_spin_splitting_coefficient_α_eV_Å": 0, "conduction_spin_splitting_meV": 0, "conduction_spin_splitting_coefficient_α_eV_Å": 0}, "ground_state": {"method": "r²SCAN+rVV10", "program": "dft", "energy_above_hull_meV_per_atom": 6, "magnetic_order": "none"}, "notes_on_the_results": {"notes": ["Without the coupling, neither edge is a threefold level that lies clear of the other bands, so no split-off energy is given.", "The remaining notes are on the crystal's structure and ground state.", "Its Ce comes out tetravalent, with no moment, which is doubtful in a compound without N, O, F or Cl: in our tests Ce was trivalent in all 30 such compounds that had a gap and a measured structure, though most of their formulas ask for that. So the real crystal, if it exists, may have moments on Ce, and then a narrower gap or none, whatever the method's usual error."]}, "run_times": {"this_property": ["r²SCAN single point, 2 runs (8 atoms): 8 s (36 k-points) and 10 s (144 k-points) on 4 vCPUs (AMD EPYC).", "r²SCAN single point with band energies (8 atoms, 96 k-points, bands at 164 k-points): 9 s on 16 vCPUs (AMD EPYC).", "r²SCAN single point with band energies (8 atoms, 96 k-points, bands at 33 k-points): 15 s on 4 vCPUs (AMD EPYC).", "r²SCAN+SOC single point with band energies (8 atoms, 54 k-points, with a search for the band edges over many further k-points): 10 s on 16 vCPUs (AMD EPYC).", "Together these used 7.3 vCPU-minutes."]}}